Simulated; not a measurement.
{"formula": "KPb2Cl5", "space_group": "P2_1/c", "property": "Bader charges", "method": {"name": "r²SCAN+rVV10, with Bader's analysis of the density", "program": "our DFT code", "known_error": "In our tests on over 100 crystals, our DFT code's and VASP's mean charges of an element differed by 0.01 e in the median, and by about 0.3 e at most, in perchlorates, where our DFT code's match a calculation with all the electrons."}, "notes": ["A Bader charge is not an oxidation state: in a salt it's usually smaller, and in an alloy it also counts how the atoms share the space.", "Our own script averages the atoms' charges, and gives any maximum of the density on a bond between two like atoms of a non-metal or metalloid to those atoms.", "The values leave out spin–orbit coupling.", "The remaining notes are on the crystal's structure and ground state.", "Without spin–orbit coupling, the gap in r²SCAN+rVV10 of a halide of Tl or Pb is typically about 10% too narrow.", "With spin–orbit coupling a gap in r²SCAN+rVV10 is usually too narrow, so it needn't be nearer the real one than the gap without."], "caution": "The crystal's structure or ground state is in some doubt; see the notes after the results.", "structure": {"cell": {"a": 8.811, "b": 7.871, "c": 12.409, "beta": 89.99}, "sites": [["K", "4e", 0.0089, 0.0514, 0.3302], ["Pb", "4e", 0.2449, 0.5689, 0.4931], ["Pb", "4e", 0.4934, 0.5123, 0.1752], ["Cl", "4e", 0.0422, 0.1787, 0.0843], ["Cl", "4e", 0.2638, 0.689, 0.7222], ["Cl", "4e", 0.2701, 0.1558, 0.8112], ["Cl", "4e", 0.2747, 0.5386, 0.9988], ["Cl", "4e", 0.4571, 0.1671, 0.0978]], "relaxed_in": "r²SCAN+rVV10", "starting_structure": "a calculated one from the Materials Project"}, "values": {"mean_charges_e": {"K": 0.87, "Pb": 1.35, "Cl": -0.71}, "mean_basin_volumes_Å3": {"K": 20.9, "Pb": 23.0, "Cl": 29.7}}, "ground_state": {"method": "r²SCAN+rVV10", "program": "our DFT code", "energy_above_hull_meV_per_atom": 0, "magnetic_order": "none"}, "notes_on_the_results": {"notes": ["The remaining notes are on the crystal's structure and ground state.", "The ground state's band edges weren't searched for again with spin–orbit coupling, so its gap with that may be too wide."]}, "run_times": {"this_property": ["Our DFT code, r²SCAN+rVV10 single point with Bader charges (32 atoms, 48 k-points): 31 s on 16 vCPUs (AMD EPYC)."]}}